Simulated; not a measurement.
{"formula": "La2HfSe5", "space_group": "Pnma", "property": "surface energy and band edges", "of": {"face": "(1 0 0)", "termination": "HfSe, with 2 Se at 0.81 Å beneath it as cut"}, "method": {"name": "r²SCAN on a slab, with HSE06 for the band edges that are marked so", "program": "dft", "known_error": "In our tests on ten faces, ionisation energies were on average 0.4 eV off in HSE06 and 0.8 in r²SCAN, and up to 1.1 and 1.7 too low (MgO), and seven faces' affinities 0.3 and 0.4 eV off on average, and up to 0.9 and 1.2; the surface energy is untested."}, "notes": ["The cut parts a slightly buckled plane of atoms, and a face that ends in the whole plane can have very different values.", "The cut breaks 12.0 La–Se (3.03 to 3.64 Å) and 9.0 Hf–Se (2.69 to 2.85 Å) bonds per nm², for the two new faces together.", "The slab is bare and stoichiometric. A learned potential (PET-OMat) chose its cut and starting positions, from which r²SCAN relaxed it, with its middle held. A reconstruction may have been missed.", "The values leave out spin–orbit coupling.", "The remaining notes are on the crystal's structure and ground state.", "The gap in r²SCAN is typically 20 to 30% too narrow, by our tests."], "caution": "Some of these results are doubtful; see the notes after them.", "structure": {"cell": {"a": 12.05, "b": 8.554, "c": 7.77}, "sites": [["La", "8d", 0.1723, -0.0001, 0.0561], ["Hf", "4c", 0.0086, 0.25, 0.5728], ["Se", "4c", 0.0057, 0.25, 0.9414], ["Se", "4c", 0.1898, 0.25, 0.3593], ["Se", "4c", 0.2929, 0.25, 0.8399], ["Se", "8d", 0.0741, 0.5351, 0.6756]], "relaxed_in": "r²SCAN", "starting_structure": "a calculated one from the Materials Project", "slab": {"atoms": 64, "thickness_A": 24.1, "surface_cell": {"a": 7.77, "b": 8.55, "gamma": 90.0}}}, "values": {"surface_energy_J_per_m2": 0.75, "ionisation_energy_eV": 5.49, "electron_affinity_eV": 4.39, "ionisation_energy_hse06_eV": 5.75, "electron_affinity_hse06_eV": 4.33, "gap_at_face_eV": 1.1, "tensile_surface_stress_averaged_over_directions_N_per_m": -0.6, "outer_atoms_move_out_from_slab_middle_A": {"Hf": -0.92, "Se": 0.04}}, "ground_state": {"method": "r²SCAN", "program": "dft", "energy_above_hull_meV_per_atom": 0, "magnetic_order": "none"}, "notes_on_the_results": {"notes": ["Relaxing forms new Hf–Se bonds of 2.66 Å in place of severed ones.", "It moves Hf atoms by up to 1.4 Å, so the values are of a face that has rearranged, and may no longer end as it was cut.", "Another cut of this face gives 0.77 J/m²."]}, "run_times": {"this_property": ["The learned potential PET-OMat, first guess at the structure, which DFT may not use (32 atoms): 11 s on 4 vCPUs (AMD EPYC).", "The learned potential PET-OMat, screening and relaxations of candidate slabs, 3 runs (at most 128 atoms): from 76 s (1 face) to 8.5 min (13 faces) on 16 vCPUs, summing to 11 min.", "r²SCAN relaxation in a fixed cell, 7 runs (cell with vacuum): from 22 s (32 atoms, 6 k-points, 4 steps) to 2.4 min (96 atoms, 4 k-points, 7 steps) on 16 vCPUs, summing to 8.0 min.", "r²SCAN single point, 7 runs (cell with vacuum): from 11 s (32 atoms, 9 k-points) to 59 s (96 atoms, 4 k-points) on 16 vCPUs (AMD EPYC), summing to 4.1 min.", "r²SCAN single point, 6 runs (32 atoms): from 25 s (4 k-points, cell with vacuum) to 50 s (9 k-points, cell with vacuum) on 4 vCPUs (AMD EPYC), summing to 3.5 min.", "r²SCAN single point with band energies, 3 runs (cell with vacuum): from 83 s (64 atoms, 9 k-points, bands at 16 k-points) to 3.4 min (96 atoms, 4 k-points, bands at 12 k-points) on 16 vCPUs, summing to 7.1 min.", "r²SCAN single point with band energies, 2 runs (32 atoms, bands at 1 k-point): 26 s (12 k-points) and 35 s (24 k-points) on 4 vCPUs (AMD EPYC).", "HSE06 single point (32 atoms, 12 k-points): 34 s on 32 vCPUs (AMD EPYC).", "HSE06 single point, 3 runs (cell with vacuum): from 68 s (32 atoms, 4 k-points) to 2.7 min (64 atoms, 2 k-points) on 16 vCPUs (AMD EPYC), summing to 5.0 min.", "Together these used 10 vCPU-hours.", "These runs were for 4 cuts of its faces together."]}}